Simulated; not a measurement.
{"formula": "LiCr2F6", "space_group": "Pc", "property": "effective masses", "method": {"name": "r²SCAN+U without spin–orbit coupling or phonons, as the bare bands' conductivity masses, averaged over each edge's carriers at 300 K", "program": "The DFT code and BoltzTraP2 26.3.1"}, "notes": ["A carrier's mass is the harmonic mean over directions.", "The distance to the next band is the least at one k-point, among the states within 0.1 eV of the edge.", "A density-of-states mass is that of one band with both spins which would hold as many carriers.", "The moments are held in their order, which a real crystal may have lost at 300 K. Another order, even of nearly the same energy, can halve or double a heavy mass.", "These masses can depend strongly on the U, and with the same U two codes differed by a quarter in one of our tests. Real carriers in such a crystal may hop as small polarons, which are left out.", "Coordinates of k are in the reciprocal axes of the conventional cell.", "The remaining notes are on the crystal's structure and ground state.", "In our tests on five chlorides and bromides, the gap in r²SCAN with a U was up to 1.5 eV too narrow. We have tested no fluoride, whose gap may be several eV too narrow.", "r²SCAN+U can choose the wrong magnetic order, or give one to a crystal that really has none.", "With a U, an order of the d orbitals can distort a crystal far more than it really does."], "caution": "Some of these results are doubtful; see the notes after them.", "values": {"electron_mass_mₑ": 12, "electron_masses_by_direction_mₑ": {"at 20° from c": 8.5, "at 20° from the normal to the bc plane": 10, "along b": 23}, "electron_density_of_states_mass_mₑ": 6.3, "effective_density_of_conduction_states_at_300_K_per_cm3": 4e+20, "conduction_bottom_at": "zone-boundary point k = (0, 0.5, 0)", "distance_to_the_next_conduction_band_of_its_spin_eV": 0.0, "distance_to_the_conduction_bottom_of_the_other_spin_eV": 1.17, "hole_mass_mₑ": 27, "hole_masses_by_direction_mₑ": {"at 7° from a": 21, "along b": 28, "at 7° from the normal to the ab plane": 36}, "hole_density_of_states_mass_mₑ": 20, "effective_density_of_valence_states_at_300_K_per_cm3": 2.3e+21, "valence_top_at": "near k = (0.33, 0.3, 0.08)", "distance_to_the_next_valence_band_of_its_spin_eV": 0.0, "distance_to_the_valence_top_of_the_other_spin_eV": "over 3"}, "structure": {"cell": {"a": 4.643, "b": 4.662, "c": 10.335, "beta": 114.66}, "sites": [["Li", "2a", 0, 0.2329, 0], ["Cr", "2a", 0.3261, 0.2639, 0.3356], ["Cr", "2a", 0.6622, 0.2545, 0.6715], ["F", "2a", 0.0462, 0.0189, 0.8448], ["F", "2a", 0.271, 0.4715, 0.4804], ["F", "2a", 0.3682, 0.0565, 0.1798], ["F", "2a", 0.6235, 0.4434, 0.8356], ["F", "2a", 0.6704, 0.0788, 0.4937], ["F", "2a", 0.9809, 0.4449, 0.1769]], "relaxed_in": "r²SCAN+U (U = 1 eV on Cr)", "starting_structure": "a calculated one from the Alexandria database"}, "ground_state": {"method": "r²SCAN+U", "program": "dft", "energy_above_hull_meV_per_atom": 6, "magnetic_order": "ferromagnetic"}, "notes_on_the_results": {"notes": ["The valence band comes within 0.02 eV of its top at a point near k = (0.32, 0.36, −0.13) too.", "Holes, whose edge lies at a point near k = (0.33, 0.3, 0.08): 20.6 mₑ at 7° from a, 27.7 along b and 35.9 at 7° from the normal to the ab plane, with a harmonic mean of 26.7. Their band comes within 0.02 eV of that edge at a point near k = (0.32, 0.36, −0.13). Their density-of-states mass, that of one band with both spins which would hold as many carriers as all their valleys do, is 20.1 mₑ. At the edge's own wavevector, the next band of its spin lies 0.11 eV lower. Among the states within 0.1 eV of the edge, that vertical distance falls to zero. The other spin's edge lies about 4.74 eV lower.", "The gap of these bands, 1.00 eV, is well under HSE06's, 2.60, but HSE06 can overstate the gaps of such compounds, so either may be the nearer.", "The remaining notes are on the crystal's structure and ground state.", "The crystal's relaxation began in space group P4_2/mnm with 18 atoms in the primitive cell, and didn't keep that symmetry.", "The lowest calculated mixture of competing phases rests on the fitted energy of Cr, with which that metal's compounds are usually off by 0.1 eV for each of its atoms, and seldom by over 0.3. Alloys and other metal-rich compounds of Cr are left out in r²SCAN+U, and one of them might lower the mixture."], "on_the_method": {"known_error": "We have no test on magnets or on bands as narrow as its electrons' and holes', whose masses depend strongly on the functional and the U, and whose real carriers often hop as small polarons."}}, "run_times": {"this_property": ["r²SCAN+U single point with band energies, 6 runs (18 atoms, 180 k-points, spin-polarised): from 15 s (bands at 1 k-point) to 69 s (bands at 303 k-points) on 16 vCPUs, summing to 4.4 min.", "BoltzTraP2, band interpolation and Boltzmann transport (18 atoms, 6 bands, 397 irreducible k-points): 7 s on 4 vCPUs (AMD EPYC).", "Together these used 70 vCPU-minutes."]}}